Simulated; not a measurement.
{"formula": "K2CuMgBr5", "space_group": "Cmc2_1", "property": "relaxed structure and formation energy", "method": {"name": "r²SCAN+rVV10", "program": "dft"}, "notes": ["The hull is built from a list of measured and predicted phases of these elements, in the same method. Most of those were relaxed by a learned potential and then loosely by DFT, which in a few left the potential's cell as it was.", "In our tests the cohesive energies of 22 transition metals missed by 0.4 eV per atom on average, and a compound carries its elements' errors in proportion.", "A label such as K1 counts that element's sites, in the structure's order.", "The formation energy is relative to bcc K, fcc Cu, hcp Mg and solid Br₂.", "Our list of phases has no other structure of this formula, so none was compared.", "r²SCAN binds monovalent Cu in halides too weakly against divalent Cu and the metal, by 0.3 to 0.5 eV for each Cu atom in our tests against measurement. So it makes the real CuCl, CuBr and CuI unstable, and halides with less Cu too stable.", "r²SCAN+rVV10 puts Cu's and Ag's filled d levels too high, so such a compound's gap is typically 1 to 2 eV too narrow, and can close."], "values": {"formation_energy_eV_per_atom": -1.522, "energy_above_hull_meV_per_atom": 18, "cohesive_energy_eV_per_atom": 3.21, "band_gap_eV": 2.32, "gap_is_direct": true, "least_direct_gap_eV": 2.32, "density_g_per_cm3": 3.75, "volume_Å3_per_atom": 27.84, "magnetic_order": "none", "dimensions_of_bonding": 3, "is_polar": true, "nearest_neighbours_Å": {"Cu–Br": 2.35, "Mg–Br": 2.61, "K–Br": 3.17}, "neighbours": {"K1": "8 Br (7 at 3.18 to 3.49 and 1 at 3.95 Å) and 2 Cu at 3.92 Å [1 more Br at 4.56 Å]", "K2": "8 Br (7 at 3.17 to 3.39 and 1 at 4.06 Å) [1 more Br at 4.40 Å]", "Cu": "4 Br (1 at 2.35, 2 at 2.42 and 1 at 2.73 Å) [CuBr₄, with angles of 95, 101, 115 and 120°]", "Mg": "6 Br at 2.61 to 2.77 Å [MgBr₆ octahedron, angles 84 to 97°]", "Br1": "2 Cu at 2.42 Å (115° apart), 1 Mg at 2.69 Å and 2 K at 3.95 and 4.06 Å", "Br2": "2 Mg at 2.72 Å (97° apart) and 3 K (1 at 3.32 and 2 at 3.34 Å)", "Br3": "1 Cu at 2.73 Å, 2 Mg at 2.77 Å and 3 K (1 at 3.39 and 2 at 3.49 Å)", "Br4": "1 Mg at 2.61 Å and 4 K (2 at 3.25 and 2 at 3.26 Å)", "Br5": "1 Cu at 2.35 Å and 4 K (2 at 3.17 and 2 at 3.18 Å)"}, "shortest_distances_of_other_pairs_Å": {"Cu–Mg": 3.65}, "lowest_mixture_of_other_formulas": [{"formula": "KMgBr3", "space_group": "Pnma", "share_of_atoms": 0.556, "formation_energy_eV_per_atom": -1.839, "structure_is_from": "Alexandria"}, {"formula": "KBr", "space_group": "Fm-3m", "share_of_atoms": 0.222, "formation_energy_eV_per_atom": -1.979, "structure_is_from": "the Materials Project"}, {"formula": "Cu3Br4", "space_group": "P-43m", "share_of_atoms": 0.194, "formation_energy_eV_per_atom": -0.405, "structure_is_from": "OQMD"}, {"formula": "Cu", "share_of_atoms": 0.028}], "energy_above_that_mixture_meV_per_atom": 18}, "structure": {"cell": {"a": 4.086, "b": 18.595, "c": 13.192}, "sites": [["K", "4a", 0, 0.1181, 0], ["K", "4a", 0, 0.1265, 0.3719], ["Cu", "4a", 0, 0.4465, 0.2634], ["Mg", "4a", 0, 0.2035, 0.6742], ["Br", "4a", 0, 0.0591, 0.6648], ["Br", "4a", 0, 0.2945, 0.0382], ["Br", "4a", 0, 0.3044, 0.316], ["Br", "4a", 0, 0.3435, 0.6847], ["Br", "4a", 0, 0.5015, 0.424]], "relaxed_in": "r²SCAN+rVV10", "before_relaxation": {"source": "a calculated one from the Alexandria database", "space_group": "Cmc2_1", "cell": {"a": 4.149, "b": 19.419, "c": 13.594}, "sites": [["K", "4a", 0, 0.1195, 0], ["K", "4a", 0, 0.1251, 0.3744], ["Cu", "4a", 0, 0.4412, 0.2629], ["Mg", "4a", 0, 0.2072, 0.6753], ["Br", "4a", 0, 0.0681, 0.6674], ["Br", "4a", 0, 0.2921, 0.041], ["Br", "4a", 0, 0.3011, 0.3131], ["Br", "4a", 0, 0.3422, 0.6853], ["Br", "4a", 0, 0.4979, 0.4177]]}}, "notes_on_the_results": {"notes": ["DFT reaches this structure both by itself and after a learned potential has taken the relaxation's first steps. No distortion of lower symmetry was looked for, except any that an order of spins or orbitals brings, so the crystal may be unstable against one.", "Through its 4 Br, Cu shares edges with 2 Mg, and corners with 2 Cu (Cu–Br–Cu 115°). Through its 6 Br, Mg shares edges with 2 Cu and 2 Mg. That count leaves out K.", "No moments survive from a start with parallel spins.", "The band gap is direct, at Γ."], "on_the_method": {"known_error": "On compounds with a large volume per atom in our tests, it missed measured formation enthalpies by 0.06 eV per atom and volumes by 1.7% on average. Its competing phases and elements may have used any of our builds. Put on one zero, their energies agreed within 0.13 meV per atom in nine of ten, but about one magnetic run in fifty ended in another state."}}, "run_times": {"relaxation_and_ground_state": ["The learned potential PET-MAD, first guess at the structure, which DFT may not use (18 atoms): 12 s on 4 vCPUs (Intel Xeon).", "r²SCAN+rVV10 single point, 2 runs (18 atoms, 20 k-points, spin-polarised): 45 to 47 s each on 4 vCPUs (Intel Xeon).", "r²SCAN+rVV10 single point (18 atoms, 80 k-points): 22 s on 16 vCPUs (Intel Xeon).", "r²SCAN+rVV10 relaxation (18 atoms, 20 k-points, 6 steps): 34 s on 16 vCPUs (Intel Xeon).", "r²SCAN+rVV10 relaxation (18 atoms, 10 k-points, 6 steps): 44 s on 4 vCPUs (Intel Xeon).", "r²SCAN+rVV10 single point with band energies (18 atoms, 20 k-points, bands at 48 k-points): 23 s on 16 vCPUs (Intel Xeon).", "r²SCAN+rVV10 single point with band energies (18 atoms, 20 k-points, bands at 4 k-points): 29 s on 4 vCPUs (Intel Xeon).", "Together these used 33 vCPU-minutes."]}}